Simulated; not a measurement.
{"formula": "Ag2Cd3P10", "space_group": "R3m", "property": "point defect", "of": {"defect": "Si on P's site", "site": ["P", "3a", 0, 0, 0.5343]}, "method": {"name": "HSE06 supercell at one k-point, with the atoms held where r²SCAN left them after a search in PBEsol, and corrected for its size", "program": "VASP 6.6.1, with our DFT code for the band gap and the permittivities, and pydefect 0.10.1 for the correction"}, "notes": ["Only the nearest neighbours are listed, so longer bonds may be left out.", "The remaining notes are on the crystal's structure and ground state.", "The gap in r²SCAN is typically 20 to 30% too narrow, by our tests."], "caution": "Some of these results are doubtful; see the notes after them.", "values": {"host_band_gap_eV": 1.53, "stable_charges": [0, -1], "further_charges_may_be_stable": true, "transition_levels": [{"charges": "0/-1", "above_valence_band_eV": 0.52, "below_conduction_band_eV": 1.0}]}, "structure": {"cell": {"a": 7.642, "c": 18.471}, "sites": [["Ag", "3a", 0, 0, 0], ["Ag", "3a", 0, 0, 0.4004], ["Cd", "9b", 0.1288, 0.8712, 0.8713], ["P", "3a", 0, 0, 0.5343], ["P", "9b", 0.1598, 0.8402, 0.7293], ["P", "9b", 0.1773, 0.8227, 0.2408], ["P", "9b", 0.1782, 0.8218, 0.3592]], "relaxed_in": "r²SCAN", "starting_structure": "a guess, made by putting other elements into another crystal's structure, and relaxing or resizing it with learned potentials"}, "ground_state": {"method": "r²SCAN", "program": "our DFT code", "energy_above_hull_meV_per_atom": 0, "magnetic_order": "none"}, "notes_on_the_results": {"notes": ["Charges from +1 to −1 were calculated, in a supercell of 60 atoms whose images lie 10.8 Å apart. There, at one mean-value k-point, away from Γ, VASP relaxed ten defect structures with PBEsol, and then, with r²SCAN, the best at each charge that the defect held. A relaxation stops, often at its first step in the second functional, once it is predicted to gain under 4 meV more in the first or 8 meV in the second, and that gain is counted. One that runs out of steps may have up to 50 meV left. The size correction (after Kumagai and Oba) uses a static permittivity of 12.7 to 12.9 by axis. Of three sites it is on the one that is lowest at a charge of −1, by 0.05 and 0.41 eV in PBEsol. Its other charges were started only there, and on another site its levels may differ. Of the four sites that P has, only three were calculated.", "VASP then ran HSE06 on three of the defect's structures and on the perfect cell, with the atoms held. Those are the states that were stable in r²SCAN or might become so, and the hybrid hasn't tested any other charge. The valence-band top is the perfect cell's highest level, moved by r²SCAN's step from its k-point to the true top, and the gap of 1.5 eV is HSE06's by our DFT code.", "A charge of +1 isn't counted, since its last carriers may belong to the host, and stay near the defect only in so small a cell. But it may be a real state of the defect.", "As the Fermi level rises through the gap, the defect's charge seems to go from +1 to 0, then −1. (+1/0) isn't settled, and came out 0.05 eV above the valence-band top and 1.47 eV below the conduction-band bottom. (0/−1) lies 0.52 eV above the valence-band top and 1.00 eV below the conduction-band bottom.", "Counting from the valence-band top, the study from r²SCAN's energies, in the same gap, has (0/−1) at 0.58 eV.", "At a charge of −1, it has 3 P at 2.24 Å and 1 Ag at 2.44 Å, where P had 3 P at 2.19 Å and 1 Ag at 2.47 Å. At a charge of 0, with one unpaired electron and 47% of the atoms' spin on one Si and one Ag, it has 3 P at 2.23 Å and 1 Ag at 2.52 Å, where P had 3 P at 2.19 Å and 1 Ag at 2.47 Å. At a charge of +1, it has 3 P at 2.22 Å and 1 Ag at 2.61 Å, where P had 3 P at 2.19 Å and 1 Ag at 2.47 Å."], "on_the_method": {"known_error": "Only two deep acceptors' levels were checked, which were 0.06 and 0.13 eV deeper than measured."}}, "run_times": {"this_property": ["Our DFT code, r²SCAN single point (15 atoms, 3×3×3 k-mesh): 4 s on 4 vCPUs (AMD EPYC).", "Our DFT code, HSE06 single point with band energies (15 atoms, 4×4×4 k-mesh, bands at 1 k-point): 99 s on 16 vCPUs (Intel Xeon).", "Our DFT code, r²SCAN single point with band energies (15 atoms, 4×4×4 k-mesh, bands at 4 k-points): 8 s on 4 vCPUs (AMD EPYC).", "Our DFT code, r²SCAN DFPT Γ-point phonons, permittivity and Born charges with their ground state (15 atoms, 4×4×4 k-mesh, further k-points of its own for the field's response): 64 s on 16 vCPUs (Intel Xeon).", "pydefect, finite-size charge corrections, 12 runs: 2 to 3 s each on 4 vCPUs, summing to 25 s.", "Its runs, timed or not, include those on the perfect crystal, and the semilocal search for the defect's structures."]}}